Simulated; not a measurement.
{"formula": "BaTa2O6", "space_group": "P-31m", "property": "infrared spectrum", "method": {"name": "r²SCAN, from the harmonic vibrations at Γ and the Born charges", "program": "dft", "known_error": "In our tests of r²SCAN on 200 measured infrared and Raman lines of 41 crystals, half of the frequencies were within 1.6% and nine in ten within 7%, soft ones worst, but no intensity was compared with a measurement."}, "notes": ["By symmetry, the optical modes are 2A1g + 4Eg, seen in Raman spectra alone; 3A2u + 4Eu, seen in infrared spectra alone; and A1u + 2A2g, seen in neither.", "Only a few kinds of bond are examined in naming a mode's motion, so it may also stretch others.", "The lines are at their harmonic, transverse frequencies. Stability away from Γ wasn't calculated. Intensities are areas, averaged over directions and for a mole of the formula as it's written. A relative one has the largest as 100, and is null where symmetry forbids the line. Brackets give the direction of the field that is absorbed. Only the main shares of the kinetic energy are given.", "The values leave out spin–orbit coupling.", "The remaining notes are on the crystal's structure and ground state.", "In a wide-gap oxide of Ti, V, Nb, Ta, Mo or W, the gap in r²SCAN is typically 0 to 15% below the measured edge of absorption, by our tests."], "caution": "Some of these results are doubtful; see the notes after them.", "structure": {"cell": {"a": 5.351, "c": 5.679}, "sites": [["Ba", "1a", 0, 0, 0], ["Ta", "2d", "1/3", "2/3", 0.5], ["O", "6k", 0.3953, 0, 0.303]], "relaxed_in": "r²SCAN", "starting_structure": "a calculated one from the Alexandria database"}, "values": {"infrared_active_lines": 7, "strongest_line_cm-1": 422, "its_intensity_km_per_mol": 4362, "total_intensity_km_per_mol": 9165, "highest_polar_longitudinal_frequency_cm-1": 702, "lines": [{"frequency_cm-1": 18, "symmetry": "A2g", "relative_intensity": null, "raman_active": false, "kinetic_energy": "Ta 100%"}, {"frequency_cm-1": 84, "symmetry": "Eu (⊥ c)", "relative_intensity": 3, "raman_active": false, "kinetic_energy": "Ba 77%, Ta 18%"}, {"frequency_cm-1": 99, "symmetry": "A2u (∥ c)", "relative_intensity": 3, "raman_active": false, "kinetic_energy": "Ba 68%, O 21%"}, {"frequency_cm-1": 176, "symmetry": "Eg", "relative_intensity": null, "raman_active": true, "kinetic_energy": "O 95%"}, {"frequency_cm-1": 218, "symmetry": "A2u (∥ c)", "relative_intensity": 0, "raman_active": false, "kinetic_energy": "O 83%"}, {"frequency_cm-1": 229, "symmetry": "A1g", "relative_intensity": null, "raman_active": true, "kinetic_energy": "O 100%"}, {"frequency_cm-1": 246, "symmetry": "Eg", "relative_intensity": null, "raman_active": true, "kinetic_energy": "Ta 92%"}, {"frequency_cm-1": 293, "symmetry": "Eu (⊥ c)", "relative_intensity": 70, "raman_active": false, "kinetic_energy": "O 83%, Ta 17%"}, {"frequency_cm-1": 422, "symmetry": "Eu (⊥ c)", "relative_intensity": 100, "raman_active": false, "kinetic_energy": "O 95%", "motion": "stretches Ta–O"}, {"frequency_cm-1": 501, "symmetry": "Eu (⊥ c)", "relative_intensity": 3, "raman_active": false, "kinetic_energy": "O 100%", "motion": "stretches Ta–O"}, {"frequency_cm-1": 508, "symmetry": "A2g", "relative_intensity": null, "raman_active": false, "kinetic_energy": "O 100%", "motion": "stretches Ta–O"}, {"frequency_cm-1": 537, "symmetry": "A2u (∥ c)", "relative_intensity": 30, "raman_active": false, "kinetic_energy": "O 80%, Ta 20%", "motion": "stretches Ta–O"}, {"frequency_cm-1": 542, "symmetry": "Eg", "relative_intensity": null, "raman_active": true, "kinetic_energy": "O 100%", "motion": "stretches Ta–O"}, {"frequency_cm-1": 644, "symmetry": "Eg", "relative_intensity": null, "raman_active": true, "kinetic_energy": "O 97%", "motion": "stretches Ta–O"}, {"frequency_cm-1": 715, "symmetry": "A1g", "relative_intensity": null, "raman_active": true, "kinetic_energy": "O 100%", "motion": "stretches Ta–O"}, {"frequency_cm-1": 774, "symmetry": "A1u", "relative_intensity": null, "raman_active": false, "kinetic_energy": "O 100%", "motion": "stretches Ta–O"}]}, "ground_state": {"method": "r²SCAN", "program": "dft", "energy_above_hull_meV_per_atom": 17, "magnetic_order": "none"}, "notes_on_the_results": {"notes": ["The Born charges, as means over directions and each element's atoms, are 2.92 for Ba, 5.72 for Ta and −2.39 for O. A line's dipole needn't follow from the mean Born charges, since their principal values run from 3.44 to 6.86 for Ta and from −3.88 to −0.96 for O.", "The lowest vibration at Γ, at 18 cm⁻¹, is too near zero to tell whether the crystal would distort.", "The remaining notes are on the crystal's structure and ground state.", "The crystal lies 17 meV per atom above another structure of this formula, one built by analogy with a form of BaNb₂O₆, in space group Pbam."]}, "run_times": {"this_property": ["r²SCAN DFPT Γ-point phonons, permittivity and Born charges with their ground state (9 atoms, 81 k-points, further k-points of its own for the field's response): 13 s on 16 vCPUs (AMD EPYC)."]}}